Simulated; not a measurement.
{"formula": "Mg4Ag3Ga", "space_group": "P4/mmm", "property": "relaxed structure and formation energy", "method": {"name": "r²SCAN", "program": "dft", "known_error": "On alloys and other crystals with few anions or none in our tests, it missed measured formation enthalpies by 0.05 eV per atom and volumes by 1.5% on average. Its competing phases and elements may have used any of our builds. Put on one zero, their energies agreed within 0.13 meV per atom in nine of ten, but about one magnetic run in fifty ended in another state."}, "notes": ["A learned potential took the relaxation's first steps, and DFT finished it. No distortion of lower symmetry was looked for, except any that an order of spins or orbitals brings, so the crystal may be unstable against one.", "The hull is built from a list of measured and predicted phases of these elements, in the same method. Most of those were relaxed by a learned potential and then loosely by DFT, which in a few left the potential's cell as it was.", "In our tests the cohesive energies of 22 transition metals missed by 0.4 eV per atom on average, and a compound carries its elements' errors in proportion.", "The states at the Fermi level are averaged over about 0.1 eV.", "A label such as Mg1 counts that element's sites, in the structure's order.", "The formation energy is relative to hcp Mg, fcc Ag and α-Ga.", "Our list of phases has no other structure of this formula, so none was compared."], "structure": {"cell": {"a": 3.313, "c": 13.219}, "sites": [["Mg", "2g", 0, 0, 0.1244], ["Mg", "2g", 0, 0, 0.3725], ["Ag", "1c", 0.5, 0.5, 0], ["Ag", "2h", 0.5, 0.5, 0.2488], ["Ga", "1d", 0.5, 0.5, 0.5]], "relaxed_in": "r²SCAN", "before_relaxation": {"source": "a calculated one from the Alexandria database", "space_group": "P4/mmm", "cell": {"a": 3.384, "c": 12.999}, "sites": [["Mg", "2g", 0, 0, 0.1247], ["Mg", "2g", 0, 0, 0.3742], ["Ag", "1c", 0.5, 0.5, 0], ["Ag", "2h", 0.5, 0.5, 0.25], ["Ga", "1d", 0.5, 0.5, 0.5]]}}, "values": {"formation_energy_eV_per_atom": -0.189, "energy_above_hull_meV_per_atom": 13, "cohesive_energy_eV_per_atom": 2.48, "band_gap_eV": 0.0, "states_at_fermi_level_per_eV_per_atom": 0.28, "unenhanced_sommerfeld_coefficient_mJ_per_K2_per_mol_of_atoms": 0.66, "density_g_per_cm3": 5.61, "volume_Å3_per_atom": 18.14, "magnetic_order": "none", "dimensions_of_bonding": 3, "is_polar": false, "nearest_neighbours_Å": {"Mg–Ag": 2.86, "Mg–Ga": 2.89}, "neighbours": {"Mg1": "8 Ag at 2.86 Å and 6 Mg (1 at 3.28, 1 at 3.29 and 4 at 3.31 Å)", "Mg2": "4 Ag at 2.86 Å, 4 Ga at 2.89 Å and 6 Mg (1 at 3.28, 4 at 3.31 and 1 at 3.37 Å)", "Ag1": "8 Mg at 2.86 Å and 6 Ag (2 at 3.29 and 4 at 3.31 Å)", "Ag2": "8 Mg at 2.86 Å, 5 Ag (1 at 3.29 and 4 at 3.31 Å) and 1 Ga at 3.32 Å", "Ga": "8 Mg at 2.89 Å, 4 Ga at 3.31 Å and 2 Ag at 3.32 Å"}, "lowest_mixture_of_other_formulas": [{"formula": "MgAg", "space_group": "Pm-3m", "share_of_atoms": 0.75, "formation_energy_eV_per_atom": -0.211, "structure_is_from": "the Materials Project"}, {"formula": "MgGa", "space_group": "Cmcm", "share_of_atoms": 0.25, "formation_energy_eV_per_atom": -0.173, "structure_is_by_analogy": true}], "energy_above_that_mixture_meV_per_atom": 13}, "notes_on_the_results": {"notes": ["The relaxed crystal is itself among the listed phases, one from Alexandria.", "No lower state came from starting with parallel spins."]}, "run_times": {"relaxation_and_ground_state": ["The learned potential PET-MAD, first guess at the structure, which DFT may not use (8 atoms): 16 s on 4 vCPUs (AMD EPYC).", "r²SCAN single point, 5 runs (8 atoms): from 11 s to 20 s (both of those: 256 k-points, spin-polarised, light settings) on 4 vCPUs, summing to 71 s.", "r²SCAN relaxation (8 atoms, 256 k-points, 5 steps): 17 s on 4 vCPUs (AMD EPYC).", "r²SCAN relaxation (8 atoms, 676 k-points, 6 steps): 14 s on 16 vCPUs (AMD EPYC).", "r²SCAN single point with band energies (8 atoms, 288 k-points, bands at 169 k-points): 20 s on 4 vCPUs (AMD EPYC).", "Together these used 12 vCPU-minutes."]}}